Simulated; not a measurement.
{"formula": "Sn4O(PO4)2", "space_group": "P2_1/c", "property": "band gap under pressure", "method": {"name": "r²SCAN, from cells of slightly less and more volume with the shape and atoms relaxed, at 0 K", "program": "dft", "known_error": "In our tests of r²SCAN on nine mostly stiff crystals without moments, the gap's dE/d ln V was on average 1.0 eV from the measured one and its dE/dP 7 meV per GPa, though a soft crystal's error per GPa can be many times that."}, "notes": ["The slopes leave out spin–orbit coupling, which can change them.", "The remaining notes are on the crystal's structure and ground state.", "The gap in r²SCAN is typically 20 to 30% too narrow, by our tests."], "structure": {"cell": {"a": 7.432, "b": 9.544, "c": 14.729, "beta": 110.93}, "sites": [["Sn", "4e", 0.1021, 0.178, 0.3992], ["Sn", "4e", 0.166, 0.1228, 0.6712], ["Sn", "4e", 0.3455, 0.0222, 0.1187], ["Sn", "4e", 0.3566, 0.6647, 0.9048], ["P", "4e", 0.0718, 0.5735, 0.3375], ["P", "4e", 0.4044, 0.6611, 0.146], ["O", "4e", 0.02, 0.188, 0.2429], ["O", "4e", 0.0832, 0.5159, 0.6447], ["O", "4e", 0.1151, 0.5402, 0.8846], ["O", "4e", 0.1876, 0.6578, 0.4289], ["O", "4e", 0.1934, 0.6101, 0.1239], ["O", "4e", 0.206, 0.0225, 0.8063], ["O", "4e", 0.4214, 0.6831, 0.6697], ["O", "4e", 0.4639, 0.0749, 0.269], ["O", "4e", 0.4638, 0.6265, 0.0582]], "relaxed_in": "r²SCAN", "starting_structure": "a calculated one from the Materials Project"}, "values": {"gap_slope_with_pressure_meV_per_GPa": -173, "gap_slope_with_log_volume_eV": 2.96, "least_direct_gap_slope_with_log_volume_eV": 3.11, "hydrostatic_bulk_modulus_GPa": 17.1}, "ground_state": {"method": "r²SCAN", "program": "dft", "energy_above_hull_meV_per_atom": 2, "band_gap_eV": 3.55, "band_gap_with_spin_orbit_eV": 3.53, "magnetic_order": "none"}, "notes_on_the_results": {"notes": ["With 2% less and more volume (steps of 0.02 in ln V), and the shape and atoms relaxed, the pressure changes by +0.38 and −0.31 GPa, which is a bulk modulus of 17.1 GPa. Each 1% of volume changes a by 0.31%, b by 0.16% and c by 0.62%, and the angles too.", "The r²SCAN gap changes by −64 meV when squeezed and by +54 meV when stretched, so dE/d ln V is 2.96 eV and dE/dP is −172.6 meV per GPa.", "The least direct gap changes by −70 meV when squeezed and by +55 meV when stretched, so its dE/d ln V is 3.11 eV and its dE/dP is −181.8 meV per GPa."]}, "run_times": {"this_property": ["r²SCAN relaxation in a fixed cell, 9 runs (60 atoms, 40 k-points): from 41 s (4 steps) to 3.4 min (6 steps) on 16 vCPUs, summing to 16 min.", "r²SCAN single point with band energies, 3 runs (60 atoms, 12 k-points): from 19 s (bands at 26 k-points) to 31 s (bands at 44 k-points) on 16 vCPUs (AMD EPYC), summing to 79 s.", "Together these used 4.5 vCPU-hours."]}}